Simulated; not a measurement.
{"formula": "Ca2TaMoO6", "space_group": "P2_1/m", "property": "electric field gradients and quadrupole couplings", "method": {"name": "r²SCAN+U (U = 2.7 eV on Mo)", "program": "dft", "known_error": "In our tests on 74 crystals, none a known magnet or with a U, 83 quadrupole couplings lay typically 10% from the measured ones, but small ones can be far off, and in four salts with nearly degenerate d orbitals Fe's Mössbauer splittings were mostly 1.6 to 3 times too large."}, "notes": ["The gradients are for atoms at rest. Vzz is the tensor's principal value of largest size. A coupling is the size of eQVzz/h, for the isotope's tabulated quadrupole moment Q (Stone, IAEA, INDC(NDS)-0833, 2021). A site's number counts its element's sites in the structure's order.", "Spin–orbit coupling is left out, which can move the gradients at and beside Ta. In our tests it moved some heavy elements' by next to nothing, and Bi's in Bi₂Se₃ by over half.", "The gradients are those of the magnetic state, whose order, uneven filling of the orbitals or slight distortion can give a site a gradient or an asymmetry that the structure's symmetry forbids. Where it makes a site's atoms differ, the largest is given. An NQR line leaves out the hyperfine field of that order, which would split it.", "The remaining notes are on the crystal's structure and ground state.", "The gap in r²SCAN+U may be too narrow, but a U on Mo or W can also open a gap in a crystal that is really a metal.", "r²SCAN+U can choose the wrong magnetic order, or give one to a crystal that really has none."], "values": {"sites": {"Ca1": {"Vzz_1e21_V_per_m2": -1.93, "asymmetry": 0.6, "isotope": "43Ca", "quadrupole_coupling_size_MHz": 1.9, "highest_NQR_line_MHz": 0.392}, "Ca2": {"Vzz_1e21_V_per_m2": -3.26, "asymmetry": 0.01, "isotope": "43Ca", "quadrupole_coupling_size_MHz": 3.22, "highest_NQR_line_MHz": 0.69}, "Ta": {"Vzz_1e21_V_per_m2": 25.5, "asymmetry": 0.05, "isotope": "181Ta", "quadrupole_coupling_size_MHz": 1957, "highest_NQR_line_MHz": 419}, "Mo": {"Vzz_1e21_V_per_m2": -10.0, "asymmetry": 0.07, "isotope": "95Mo", "quadrupole_coupling_size_MHz": 5.34, "highest_NQR_line_MHz": 1.6}, "O1": {"Vzz_1e21_V_per_m2": 4.24, "asymmetry": 0.13, "Vzz_axis": "along b", "isotope": "17O", "quadrupole_coupling_size_MHz": 2.62, "highest_NQR_line_MHz": 0.784}, "O2": {"Vzz_1e21_V_per_m2": 3.16, "asymmetry": 0.09, "Vzz_axis": "along b", "isotope": "17O", "quadrupole_coupling_size_MHz": 1.95, "highest_NQR_line_MHz": 0.585}, "O3": {"Vzz_1e21_V_per_m2": 2.53, "asymmetry": 0.69, "Vzz_axis": "towards a neighbouring Mo", "isotope": "17O", "quadrupole_coupling_size_MHz": 1.57, "highest_NQR_line_MHz": 0.437}, "O4": {"Vzz_1e21_V_per_m2": -2.74, "asymmetry": 0.74, "Vzz_axis": "at 64° to its shortest bond (to Ta)", "isotope": "17O", "quadrupole_coupling_size_MHz": 1.7, "highest_NQR_line_MHz": 0.469}}}, "structure": {"cell": {"a": 5.491, "b": 7.855, "c": 5.685, "beta": 90.17}, "sites": [["Ca", "2e", 0.0096, 0.25, 0.5454], ["Ca", "2e", 0.489, 0.25, 0.062], ["Ta", "2a", 0, 0, 0], ["Mo", "2d", 0.5, 0, 0.5], ["O", "2e", 0.6088, 0.25, 0.4551], ["O", "2e", 0.9064, 0.25, 0.9672], ["O", "4f", 0.1874, 0.0508, 0.287], ["O", "4f", 0.2911, 0.0492, 0.8103]], "relaxed_in": "r²SCAN+U (U = 2.7 eV on Mo)", "starting_structure": "a calculated one from the Materials Project"}, "ground_state": {"method": "r²SCAN+U", "program": "dft", "energy_above_hull_meV_per_atom": 0, "magnetic_order": "antiferromagnetic"}, "notes_on_the_results": {"notes": ["By Löwdin's projections, O1's p orbital along the axis of Vzz holds 1.61 electrons, and the two across it 1.73 each on average; O2's p orbital along the axis of Vzz holds 1.62 electrons, and the two across it 1.70 each on average; O4's p orbital along the axis of Vzz holds 1.71 electrons, and the two across it 1.65 each on average. These counts move charge from anions to cations, so they compare only between sites with like neighbours, and to about 0.03 electron. In our tests an imbalance of under 0.2 electron followed the gradient poorly."]}, "run_times": {"this_property": ["r²SCAN+U single point with electric field gradients (40 atoms, 90 k-points, spin-polarised): 38 s on 16 vCPUs (AMD EPYC).", "r²SCAN+U single point (40 atoms, 90 k-points, spin-polarised): 52 s on 16 vCPUs (AMD EPYC).", "Together these used 24 vCPU-minutes."]}}